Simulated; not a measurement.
{"formula": "EuCu2Si2", "space_group": "I4/mmm", "property": "magnetic ground state among collinear orders", "method": {"name": "r²SCAN", "program": "dft", "known_error": "On compounds whose moments are Eu's in our tests, it told rightly whether a magnet has a net moment or is an antiferromagnet in 40 of 65, gave a net moment to 25 of the 51 antiferromagnets, and gave moments to all 6 that have no magnetic order. Its competing phases and elements may have used one too. Put on one zero, their energies agreed within 0.13 meV per atom in nine of ten, but about one magnetic run in fifty ended in another state."}, "notes": ["The moments are spins alone, and a site's is that within a sphere whose radius is about 0.4 of its atom's shortest bond.", "r²SCAN puts Eu's filled 4f levels too high, which narrows the gap of a compound of divalent Eu or closes it, and its volume can be 5% too small. It also binds trivalent Eu too weakly, by about 0.6 eV for each Eu atom beyond its usual error, in our test against measurement.", "r²SCAN can choose the wrong magnetic order in a metal."], "caution": "Some of these results are doubtful; see the notes after them.", "values": {"magnetic_order": "antiferromagnetic", "kind_of_order_is_decided_in_this_method": true, "net_moment_μB_per_formula_unit": 0.0, "site_moments_μB": {"Eu": [6.66, -6.66]}, "list_of_orders": [{"order": "the ground state's order (spins opposed in all of the Eu–Eu pairs at 4.08 Å and half at 5.71 Å)", "energy_meV_per_magnetic_atom": -16.0}, {"order": "spins opposed in none of the Eu–Eu pairs at 4.08 Å and all at 5.71 Å", "energy_meV_per_magnetic_atom": -12.8}, {"order": "spins opposed in half of the Eu–Eu pairs at 4.08 Å and half at 5.71 Å", "energy_meV_per_magnetic_atom": -11.1}, {"order": "parallel spins", "energy_meV_per_magnetic_atom": 0}]}, "structure": {"cell": {"a": 4.083, "c": 9.853}, "sites": [["Eu", "2a", 0, 0, 0], ["Cu", "4d", 0, 0.5, 0.25], ["Si", "4e", 0, 0, 0.3782]], "relaxed_in": "r²SCAN", "starting_structure": "a calculated one from the Materials Project"}, "measured": ["Measurements find no magnetic order, down to 0.4 K, on a polycrystal (though single crystals were antiferromagnetic below about 10 K; quoted by Wang et al., Solid State Communications, 2010)."], "ground_state": {"method": "r²SCAN", "program": "dft", "energy_above_hull_meV_per_atom": 0}, "notes_on_the_results": {"notes": ["By their coarse meshes of k-points, the list's energies can be several meV off.", "Spins are opposed in all of the Eu–Eu pairs at 4.08 Å and in half at 5.71 Å. The spins form alternating (110) layers, 2.9 Å apart.", "This is the lowest state found from four collinear starts. The list's distances and energies, per Eu, are from rougher runs with fewer k-points, on the structure relaxed from parallel spins. With the full k-points, and relaxed only where that promised a gain, this state lies 14.5 meV per Eu below parallel spins. Relaxing this order promised next to no gain, so its structure is the one to which the parallel start relaxed."]}}